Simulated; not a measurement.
{"formula": "Ba2Cu3O4Br2", "space_group": "I4/mmm", "property": "magnetic ordering temperature, exchange couplings and magnons", "method": {"name": "r²SCAN linear response, with a classical Monte Carlo", "program": "The DFT code and UppASD 6.0.2", "known_error": "On insulators it came within a fifth of the measured ordering temperature for 10 of 16 in our first test, but within a quarter for only 3 of 11 in a second, where it gave 0.5 to 5 times the measured one."}, "notes": ["These values belong to the calculated collinear order, which may well not be the real one, and another order would have others.", "The spins are turned slightly, with all the electrons free to relax, and the energy is mapped on E = −Σ J e·e over pairs of unit vectors, so a positive J favours parallel spins.", "The response is on a k-mesh of 540 points, with 122 empty bands and a smearing of 0.1 eV.", "The response leaves out the U with which the crystal was relaxed.", "The Curie–Weiss temperature is much rougher than an ordering temperature, and can have the wrong sign where couplings compete.", "An element's sites are numbered as they come in the structure.", "The remaining notes are on the crystal's structure and ground state.", "In our tests on ten oxides and oxychlorides of divalent Cu, the gap in r²SCAN with a U missed measured ones by 0.4 eV on average, and was from 1.0 too narrow to 0.4 too wide.", "r²SCAN+U can choose the wrong magnetic order, or give one to a crystal that really has none."], "caution": "The crystal's structure or ground state is in some doubt; see the notes after the results.", "structure": {"cell": {"a": 5.537, "c": 14.822}, "sites": [["Ba", "4e", 0, 0, 0.3701], ["Cu", "2a", 0, 0, 0], ["Cu", "4c", 0, 0.5, 0], ["O", "8h", 0.2476, 0.2476, 0], ["Br", "4d", 0, 0.5, 0.25]], "relaxed_in": "r²SCAN+U (U = 3 eV on Cu)", "starting_structure": "a measured one from the Crystallography Open Database"}, "values": {"curie_temperature_K": null}, "ground_state": {"method": "r²SCAN+U", "program": "dft", "energy_above_hull_meV_per_atom": 0, "magnetic_order": "ferrimagnetic", "kind_of_order_is_decided_in_this_method": false}, "notes_on_the_results": {"notes": ["Since this calculation closes the gap, none of the figures below is given as a value.", "In this calculation it is a metal, although the ground state has a gap, so what follows are a metal's couplings and may be far from the insulator's. Its spins are Cu1 0.95 and Cu2 0.60 μB, with what they induce around them.", "The chief couplings in meV, each with the first atom's number of such neighbours and how their spins lie: Cu1–Cu2 +4.8 (2 at 2.77 Å, parallel), +2.4 (2 at 2.77 Å, opposed); Cu2–Cu2 −21.4 (4 at 3.92 Å, opposed), +3.1 to +6.7 (4 at 5.54 Å, parallel), −0.01 (2 at 7.41 Å, opposed), −2.1 (2 at 7.83 Å, parallel), −1.4 (2 at 7.83 Å, parallel), −1.6 (8 at 8.75 Å, opposed); Cu1–Cu1 −1.9 (2 at 5.54 Å, parallel), −1.3 (2 at 5.54 Å, parallel).", "All of one atom's couplings add up to: Cu1 −2.02, Cu2 +111 meV. In such a sum each counts as positive where it favours this order. The model fades them out between 7 and 14 Å, and each sum is of the faded ones, though the chief couplings are given whole. Pairs that the crystal's symmetry relates have different couplings in this order, which no Heisenberg model on a rigid lattice would give. The couplings are therefore averaged, and then add up to: Cu1 −6.87, Cu2 +109 meV. In the model, parallel spins lie 60 meV per spin above this order, with the structure held.", "Cooled in UppASD, the model ends in a spiral or canted state, 2.1 meV per spin below this order. That gain is 5.7% of the cooled state's energy. In that state the Cu1–Cu2 pairs at 2.77 Å that are opposed in this order have a mean cosine of 0.00, and the Cu1–Cu2 pairs at 2.77 Å that are parallel in this order have a mean cosine of 0.00. That is for the averaged couplings. With those that were calculated, a small turn lowers this order's energy.", "In a classical Monte Carlo (UppASD) the cooled state orders at 206 K, against 420 K in mean field. That state isn't the collinear order that was calculated. In one direction its order has next to no stiffness, since its layers or chains are hardly coupled or since couplings cancel, and a lone layer or chain of such spins never quite orders. So the Monte Carlo's figure is only an estimate: the temperature at which the order spreads across the finite sample that was simulated, or across one of its layers. Whether and where the real crystal orders would depend on its anisotropy and on quantum fluctuations, which are left out. The Curie–Weiss temperature is −125 K. In a ferrimagnet the Curie–Weiss temperature describes only the susceptibility far above the transition, and says little about the transition itself.", "The remaining notes are on the crystal's structure and ground state.", "The magnetic order is undecided, since most of the net moment is that of Cu spins, alone or in chains or layers, on which the other spins' couplings largely cancel, and no order was obtained that differs only in that these alternate."]}, "run_times": {"this_property": ["r²SCAN single point (11 atoms, 64 k-points, spin-polarised, light settings): 70 s on 4 vCPUs (AMD EPYC).", "r²SCAN single point with exchange couplings (11 atoms, 540 k-points, spin-polarised): 52 min on 32 vCPUs (AMD EPYC).", "UppASD, classical Heisenberg Monte Carlo temperature scan with the model's ground state (3 spins and 228 couplings per cell, supercells of some thousands of spins): 91 s on 16 vCPUs (AMD EPYC).", "Together these used 28 vCPU-hours."]}}